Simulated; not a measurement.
{"formula": "GdRh2", "space_group": "Fd-3m", "property": "relaxed structure and ground state", "method": {"name": "vdW-DF3-opt2", "program": "VASP 6.6.1", "in_general": "The crystal is relaxed with density functional theory in VASP, a plane-wave PAW code, using vdW-DF3-opt2, a nonlocal van der Waals functional, with spin. DFT starts from a learned potential's guess (PET-MAD or PET-OMat) where that lies near the starting structure, and from the starting structure too where the guess goes far. A few collinear magnetic orders are tried wherever a moment survives, and the relaxation keeps the starting symmetry unless such an order lowers it. All this is at 0 K, for perfectly ordered crystals, without zero-point energy, spin–orbit coupling or a Hubbard U. VASP gives the energies, forces and stresses, and our own optimiser moves the atoms and the cell, with the stress corrected for the finite cutoff."}, "caution": "Some of these results are doubtful; see the notes after them.", "values": {"volume_Å3_per_atom": 17.65, "density_g_per_cm3": 11.38, "formation_energy_eV_per_atom": -0.729, "band_gap_eV": 0.0, "magnetic_order": "ferromagnetic", "net_spin_moment_μB_per_formula_unit": 6.98, "largest_atomic_spin_moment_μB": 6.97}, "structure": {"origin_choice": 2, "cell": {"a": 7.511}, "sites": [["Gd", "8a", 0.125, 0.125, 0.125], ["Rh", "16d", 0.5, 0.5, 0.5]], "relaxed_in": "vdW-DF3-opt2", "starting_structure": "a calculated one from the Materials Project", "before_relaxation": {"space_group": "Fd-3m", "origin_choice": 2, "cell": {"a": 7.531}, "sites": [["Gd", "8a", 0.125, 0.125, 0.125], ["Rh", "16d", 0.5, 0.5, 0.5]]}}, "notes_on_the_results": {"notes": ["Relaxed GdRh₂: space group Fd-3m, 6 atoms in the primitive cell, 17.65 Å³ per atom, 11.38 g/cm³", "Neighbours: Gd has 12 Rh at 3.11 Å and 4 Gd at 3.25 Å. Rh has 6 Rh at 2.66 Å and 6 Gd at 3.11 Å [icosahedron].", "Formation energy: −0.729 eV per atom, from hcp Gd (space group P6_3/mmc, antiferromagnetic in vdW-DF3-opt2, unlike the real metal) and fcc Rh (space group Fm-3m).", "Magnetism: undecided, since the lowest states are too close to rank with confidence. One has opposed spins and no net moment, and the results here are for another, which is ferromagnetic, with a net moment of 6.98 μB per formula unit (μ₀M = 1.536 T). The moments within atomic spheres, whose radii are about 0.4 of each atom's shortest bond and so grow with it, are Gd 6.97, Rh −0.05 μB.", "This is the lowest state found from five collinear starts. On the structure relaxed from parallel spins, rougher runs with fewer k-points give the states these energies in meV per Gd, by the share of Gd–Gd pairs that are opposed: parallel, 0; 3/4 at 3.25 Å, +3.7; half at 3.25 Å, +4.6; 1/4 at 3.25 Å, +4.8; all at 3.25 Å, +7.0. With the full k-points, and relaxed only where that promised a gain, the best other state lies 3.4 meV per Gd higher.", "Band gap (vdW-DF3-opt2): none, so it is a metal. The density of states at the Fermi level, averaged over about 0.1 eV, is 0.51 per eV per atom. Its spin polarisation is 3%, in favour of the minority spin."]}, "run_times": {"this_calculation": ["VASP, vdW-DF3-opt2 single point, 9 runs (spin-polarised): from 2.2 min (6 atoms, 4×4×4 k-mesh, light settings) to 18 min (12 atoms, 256 k-points) on 16 vCPUs, summing to 62 min.", "The learned potential PET-OMat, finite-difference Hessian to precondition DFT's relaxation (6 atoms): 12 s on 4 vCPUs (AMD EPYC).", "VASP, vdW-DF3-opt2 relaxation (6 atoms, 6×6×6 k-mesh, spin-polarised, 3 steps): 5.9 min on 16 vCPUs (AMD EPYC).", "VASP, vdW-DF3-opt2 single point with band energies (6 atoms, 8×8×8 k-mesh, bands at 45 k-points, spin-polarised): 3.1 min on 16 vCPUs (Intel Xeon).", "Together these used 19 vCPU-hours."]}}